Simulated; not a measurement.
{"formula": "Y3Ag4Sn4", "space_group": "Immm", "property": "surface energy and work function", "of": {"face": "(1 2 1)", "termination": "Ag, with Sn at 0.18 Å beneath it as cut"}, "method": {"name": "r²SCAN on a slab", "program": "dft", "known_error": "In our r²SCAN tests, work functions were 0.2 eV too low on average and up to 0.7 (37 faces of 16 crystals), and five elements' mean surface energies within 21% of measurement; compounds' are untested."}, "notes": ["The surface stress is rough: in our test on one face of a metal, it went from 0.8 to 1.9 N/m with the mesh and the thickness.", "The cut breaks 8.8 Y–Sn (3.20 to 3.33 Å), 6.6 Ag–Sn (2.78 to 2.82 Å), 6.6 Y–Ag (3.25 to 3.37 Å), 2.2 Ag–Ag (2.90 Å) and 1.1 Sn–Sn (2.87 Å) bonds per nm², for the two new faces together.", "The slab is bare and stoichiometric. A learned potential (PET-OMat) chose its cut and starting positions, from which r²SCAN relaxed it, with its middle held. A reconstruction may have been missed, and no other thickness was tried.", "The values leave out spin–orbit coupling.", "The remaining notes are on the crystal's structure and ground state.", "r²SCAN puts grey tin, the reference for Sn, about 0.1 eV per atom too far below white tin, the metal (against the real difference in Mehl et al., arXiv:2010.07168). So a metal's formation energy can be about 0.1 eV too high for each Sn atom, as our fit to measured intermetallics also finds, with a wide scatter. That changes its energy above the hull only where elemental Sn is a competing phase."], "values": {"surface_energy_J_per_m2": 0.94, "work_function_eV": 4.15, "tensile_surface_stress_averaged_over_directions_N_per_m": 1.2, "outer_atoms_move_out_from_slab_middle_A": {"Ag": -0.23}}, "structure": {"cell": {"a": 4.563, "b": 7.347, "c": 15.232}, "sites": [["Y", "2a", 0, 0, 0], ["Y", "4j", 0.5, 0, 0.3713], ["Ag", "8l", 0, 0.3028, 0.3285], ["Sn", "4h", 0, 0.1951, 0.5], ["Sn", "4i", 0, 0, 0.2149]], "relaxed_in": "r²SCAN", "starting_structure": "a calculated one, made by putting other elements into a structure from the Materials Project or the Crystallography Open Database and relaxing it with the learned potential PET-OMat", "slab": {"atoms": 44, "thickness_A": 11.2, "surface_cell": {"a": 8.76, "b": 10.88, "gamma": 107.7}}}, "ground_state": {"method": "r²SCAN", "program": "dft", "energy_above_hull_meV_per_atom": 2, "magnetic_order": "none"}, "run_times": {"this_property": ["The learned potential PET-OMat, first guess at the structure, which DFT may not use (11 atoms): 12 s on 4 vCPUs (AMD EPYC).", "The learned potential PET-OMat, screening and relaxations of candidate slabs, 3 runs (at most 112 atoms): from 98 s (1 face) to 7.5 min (13 faces) on 16 vCPUs (AMD EPYC), summing to 11 min.", "r²SCAN relaxation in a fixed cell, 4 runs (cell with vacuum): from 44 s (55 atoms, 15 k-points, 6 steps) to 2.7 min (44 atoms, 20 k-points, 5 steps) on 16 vCPUs, summing to 6.0 min.", "r²SCAN single point, 8 runs: from 23 s (11 atoms, 864 k-points) to 3.7 min (55 atoms, 32 k-points, cell with vacuum) on 16 vCPUs, summing to 14 min.", "Together these used 8.4 vCPU-hours.", "These runs were for 4 cuts of its faces together."]}}